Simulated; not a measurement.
{"formula": "TiO2", "space_group": "P4_2/mnm", "property": "relaxed structure and ground state", "method": {"name": "SCAN", "program": "VASP 6.6.1", "in_general": "The crystal is relaxed with density functional theory in VASP, a plane-wave PAW code, using SCAN, a meta-GGA functional, with spin. DFT starts from a learned potential's guess (PET-MAD or PET-OMat) where that lies near the starting structure, and from the starting structure too where the guess goes far. A few collinear magnetic orders are tried wherever a moment survives, and the relaxation keeps the starting symmetry unless such an order lowers it. All this is at 0 K, for perfectly ordered crystals, without zero-point energy, spin–orbit coupling, a Hubbard U or long-range dispersion forces. VASP gives the energies, forces and stresses, and our own optimiser moves the atoms and the cell, with the stress corrected for the finite cutoff."}, "values": {"volume_Å3_per_atom": 10.34, "density_g_per_cm3": 4.27, "formation_energy_eV_per_atom": -3.364, "band_gap_eV": 2.22, "least_direct_gap_eV": 2.22, "magnetic_order": "none"}, "structure": {"cell": {"a": 4.588, "c": 2.949}, "sites": [["Ti", "2a", 0, 0, 0], ["O", "4f", 0.3044, 0.3044, 0]], "relaxed_in": "SCAN", "starting_structure": "a measured one from the Crystallography Open Database", "before_relaxation": {"space_group": "P4_2/mnm", "cell": {"a": 4.592, "c": 2.957}, "sites": [["Ti", "2a", 0, 0, 0], ["O", "4f", 0.305, 0.305, 0]]}}, "measured": ["Measured at 300 K: a = 4.592 Å and c = 2.957 Å (Swope et al., American Mineralogist 80, 448, 1995; COD 9001681). The relaxed volume is 0.4% smaller. In the measured cell, the relaxed fractional coordinates put every atom within 0.01 Å of its measured place."], "notes_on_the_results": {"notes": ["Relaxed TiO₂: space group P4_2/mnm, 6 atoms in the primitive cell, 10.34 Å³ per atom, 4.27 g/cm³", "Neighbours: Ti has 6 O (4 at 1.95 and 2 at 1.97 Å) [TiO₆ octahedron, angles 81 to 99°]. O has 3 Ti (2 at 1.95 and 1 at 1.97 Å). The shortest Ti–Ti distance is 2.95 Å.", "Formation energy: −3.364 eV per atom, from ω-Ti (space group P6/mmm, ferrimagnetic in SCAN, unlike the real metal; SCAN puts this form 27 meV per atom lower than hcp Ti) and O₂ molecules.", "Magnetism: no moments survive from a start with parallel spins.", "Band gap (SCAN): 2.22 eV, direct, at Γ."]}, "run_times": {"this_calculation": ["VASP, SCAN single point, 2 runs (6 atoms): 69 s (72 k-points, spin-polarised, light settings) and 69 s (300 k-points) on 4 vCPUs (AMD EPYC).", "The learned potential PET-OMat, finite-difference Hessian to precondition DFT's relaxation (6 atoms): 11 s on 4 vCPUs (AMD EPYC).", "VASP, SCAN relaxation (6 atoms, 72 k-points, 3 steps): 1.8 min on 4 vCPUs (AMD EPYC).", "VASP, SCAN single point with band energies (6 atoms, 144 k-points, bands at 119 k-points): 3.2 min on 4 vCPUs (AMD EPYC).", "Together these used 30 vCPU-minutes."]}}